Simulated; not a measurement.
{"formula": "MoP2O8", "space_group": "P2_12_12", "property": "piezoelectric response", "method": {"name": "r²SCAN+rVV10, from the Berry phases and stresses of strained cells, the Born charges and the vibrations at Γ, at 0 K, with the response to a field in r²SCAN", "program": "dft", "known_error": "In our tests of r²SCAN on three crystals like wurtzite, d₃₃ was 2 to 20% from the measured one, and a soft crystal's coefficients, or those whose electrons' and atoms' parts largely cancel, can be much further off."}, "notes": ["The coefficients are the independent ones of one domain, in Voigt's notation, with x along a and y in the plane of a and b. e is for a held strain, and d for a free crystal. Both change sign in the inverted crystal.", "The remaining notes are on the crystal's structure and ground state.", "In a wide-gap oxide of Ti, V, Nb, Ta, Mo or W, the gap in r²SCAN+rVV10 is typically 0 to 15% below the measured edge of absorption, by our tests."], "caution": "Some of these results are doubtful; see the notes after them.", "values": {"largest_longitudinal_e_C_per_m2": 0.02, "largest_longitudinal_d_pC_per_N": 1.1, "largest_shear_d_pC_per_N": 5.5, "size_of_hydrostatic_d_pC_per_N": 0.0, "largest_longitudinal_g_mV_m_per_N": 20.8, "largest_thickness_coupling_k2_percent": 0.0, "largest_shear_thickness_coupling_k2_percent": 0.1, "largest_clamped_film_e31f_C_per_m2": 0.06, "largest_harvesting_figure_GPa": 0.05, "e_C_per_m2": {"e14": 0.0, "e25": 0.05, "e36": 0.01}, "d_pC_per_N": null, "elastic_constants_GPa": {"C11": 188, "C12": 47.8, "C13": 8.9, "C22": 118, "C23": 22.1, "C33": 64.7, "C44": 11.1, "C55": 9.1, "C66": 78.4}}, "structure": {"cell": {"a": 4.89, "b": 7.315, "c": 7.616}, "sites": [["Mo", "2a", 0, 0, 0.2112], ["P", "4c", 0.2434, 0.8875, 0.6406], ["O", "2a", 0, 0, 0.7256], ["O", "2b", 0, 0.5, 0.2941], ["O", "4c", 0.2144, 0.8886, 0.0766], ["O", "4c", 0.2214, 0.8792, 0.4466], ["O", "4c", 0.2515, 0.2079, 0.2644]], "relaxed_in": "r²SCAN+rVV10", "starting_structure": "a calculated one from the Alexandria database"}, "ground_state": {"method": "r²SCAN+rVV10", "program": "dft", "energy_above_hull_meV_per_atom": 0, "magnetic_order": "none"}, "notes_on_the_results": {"notes": ["Strain coefficients, for a free crystal, as calculated but too unsure to count: d₁₄ = 0.3, d₂₅ = 5.5 and d₃₆ = 0.1 pC/N.", "The longitudinal e is largest in size along (x, y, z) = (0.58, 0.58, 0.58), at +0.02 C/m². Of that, −0.09 comes from the electrons with the atoms held, and +0.11 from the atoms' shifts, to which the vibration at 250 cm⁻¹ (76% O and 17% Mo, by kinetic energy) gives +0.10.", "A plate's most nearly longitudinal thickness vibration has a coupling k² of under 0.1%, however the plate is cut. A shear thickness vibration's k² is up to 0.1%, with the normal along (x, y, z) = (0.74, 0.68, 0.00). Its motion is along (x, y, z) = (0.00, 0.00, 1.00), with an e of 0.03 C/m² in size and a stiffness at zero field of 10.0 GPa. The static permittivity along that normal is 7.5.", "In a film that its substrate holds in the plane, the transverse coefficient e₃₁,f, which is the charge on its faces for a stretch in the plane, is up to 0.06 C/m² in size, with the film's normal along (x, y, z) = (0.42, 0.81, 0.41). With that normal, e₃₁,f is −0.06 C/m² for a stretch along (x, y, z) = (−0.69, −0.02, 0.73), against +0.02 for one across that. Of the −0.06, +0.12 comes from the electrons with the atoms held, and −0.18 from the atoms' shifts, to which the vibration at 250 cm⁻¹ (76% O and 17% Mo, by kinetic energy) gives −0.28. The harvesting figure e₃₁,f²/ε is up to 0.05 GPa, with the normal along (x, y, z) = (0.39, 0.73, 0.56), where the film's relative permittivity is 6.6.", "The strain coefficients d are too unsure to count one by one, since together they would change by more than a quarter with C₁₁, C₂₂, … C₆₆ each 1 GPa stiffer and the vibrations stiffer by their likely error. Most of that change comes from the vibrations, the lowest of which is at 47 cm⁻¹. The largest longitudinal d is less sensitive, and is 1.1 pC/N in size, with the field along (x, y, z) = (0.58, 0.58, 0.58). A plate's largest voltage coefficient g is less sensitive, and is 20.8 mV m/N in size, with the field along (x, y, z) = (0.53, 0.53, 0.66). The largest shear coefficient is less sensitive, and is 5.5 pC/N in size, with the field along b. The crystal isn't polar, so an equal pressure on all sides gives no polarisation.", "No total e here reaches 0.1 C/m², and two programs' values can differ by 0.02 C/m², so e and the figures that follow from it are rough."]}, "run_times": {"this_property": ["r²SCAN+rVV10 finite-difference Γ-point phonons with their ground state (22 atoms, 54 k-points): 1.8 min on 16 vCPUs (AMD EPYC).", "r²SCAN DFPT permittivity and Born charges with their ground state (22 atoms, 54 k-points, further k-points of its own for the field's response): 11 s on 16 vCPUs (AMD EPYC).", "r²SCAN+rVV10 single point with Berry-phase polarisation (22 atoms, 80 k-points): 12 s on 4 vCPUs (AMD EPYC).", "r²SCAN+rVV10 single point with Berry-phase polarisation, 6 runs (22 atoms, 80 k-points): 6 to 8 s each on 16 vCPUs (AMD EPYC), summing to 43 s.", "Together these used 43 vCPU-minutes."]}}